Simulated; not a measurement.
{"formula": "NiMnSe2", "space_group": "P-3m1", "property": "Bader charges", "method": {"name": "r²SCAN, with Bader's analysis of the density", "program": "our DFT code", "known_error": "In our tests on over 100 crystals, our DFT code's and VASP's mean charges of an element differed by 0.01 e in the median, and by about 0.3 e at most, in perchlorates, where our DFT code's match a calculation with all the electrons."}, "notes": ["A Bader charge is not an oxidation state: in a salt it's usually smaller, and in an alloy it also counts how the atoms share the space.", "Our own script averages the atoms' charges, and gives any maximum of the density on a bond between two like atoms of a non-metal or metalloid to those atoms.", "The remaining notes are on the crystal's structure and ground state.", "r²SCAN's large moments can open a gap in a chalcogenide or pnictide of Fe, Co or Ni that is really a metal, as FeSe is, though a real gap may also be over twice as wide.", "r²SCAN can choose the wrong magnetic order, or give one to a crystal that really has none."], "structure": {"cell": {"a": 3.727, "c": 5.924}, "sites": [["Ni", "1a", 0, 0, 0], ["Mn", "1b", 0, 0, 0.5], ["Se", "2d", "1/3", "2/3", 0.2335]], "relaxed_in": "r²SCAN", "starting_structure": "a calculated one from the Alexandria database"}, "values": {"mean_charges_e": {"Ni": 0.65, "Mn": 1.16, "Se": -0.91}, "mean_basin_volumes_Å3": {"Ni": 11.4, "Mn": 11.6, "Se": 24.1}}, "ground_state": {"method": "r²SCAN", "program": "our DFT code", "energy_above_hull_meV_per_atom": 12, "magnetic_order": "ferrimagnetic"}, "run_times": {"this_property": ["Our DFT code, r²SCAN single point with Bader charges (4 atoms, 700 k-points, spin-polarised): 24 s on 4 vCPUs (AMD EPYC)."]}}